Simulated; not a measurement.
{"formula": "W2Mn2Fe2GaAl", "space_group": "P-4m2", "property": "electric field gradients and quadrupole couplings", "method": {"name": "r²SCAN", "program": "dft", "known_error": "In our tests on 74 crystals, none a known magnet or with a U, 83 quadrupole couplings lay typically 10% from the measured ones, but small ones can be far off, and in four salts with nearly degenerate d orbitals Fe's Mössbauer splittings were mostly 1.6 to 3 times too large."}, "notes": ["The gradients are for atoms at rest. Vzz is the tensor's principal value of largest size. A coupling is the size of eQVzz/h, for the isotope's tabulated quadrupole moment Q (Stone, IAEA, INDC(NDS)-0833, 2021). A site's number counts its element's sites in the structure's order.", "Spin–orbit coupling is left out, which can move the gradients at and beside W. In our tests it moved some heavy elements' by next to nothing, and Bi's in Bi₂Se₃ by over half.", "We haven't compared a gradient at W1 and W2 with measurement, so the known error doesn't cover it.", "The gradients are those of the magnetic state, whose order, uneven filling of the orbitals or slight distortion can give a site a gradient or an asymmetry that the structure's symmetry forbids. Where it makes a site's atoms differ, the largest is given. An NQR line leaves out the hyperfine field of that order, which would split it.", "The remaining notes are on the crystal's structure and ground state.", "r²SCAN puts the magnetic metals Cr, Fe and Co too low in energy beside many of their compounds, so one that has been made can seem unstable, most of all where that element is among its competing phases.", "r²SCAN can give a metal moments that are too large, or that the real one lacks, and can choose the wrong order."], "values": {"sites": {"W1": {"Vzz_1e21_V_per_m2": -3.3, "asymmetry": 0.0}, "W2": {"Vzz_1e21_V_per_m2": 9.22, "asymmetry": 0.0}, "Mn": {"Vzz_1e21_V_per_m2": 1.76, "asymmetry": 0.31, "isotope": "55Mn", "quadrupole_coupling_size_MHz": 14.1, "highest_NQR_line_MHz": 4.14}, "Fe": {"Vzz_1e21_V_per_m2": -0.58, "asymmetry": 0.34}, "Ga": {"Vzz_1e21_V_per_m2": 0.89, "asymmetry": 0.0, "isotope": "69Ga", "quadrupole_coupling_size_MHz": 3.66, "highest_NQR_line_MHz": 1.83}, "Al": {"Vzz_1e21_V_per_m2": 0.24, "asymmetry": 0.0, "Vzz_axis": "along c", "isotope": "27Al", "quadrupole_coupling_size_MHz": 0.838, "highest_NQR_line_MHz": 0.251}}}, "structure": {"cell": {"a": 4.222, "c": 5.941}, "sites": [["W", "1a", 0, 0, 0], ["W", "1c", 0.5, 0.5, 0.5], ["Mn", "2g", 0, 0.5, 0.25], ["Fe", "2g", 0, 0.5, 0.7495], ["Ga", "1b", 0.5, 0.5, 0], ["Al", "1d", 0, 0, 0.5]], "relaxed_in": "r²SCAN", "starting_structure": "a calculated one from the Open Quantum Materials Database"}, "ground_state": {"method": "r²SCAN", "program": "dft", "energy_above_hull_meV_per_atom": 129, "magnetic_order": "antiferromagnetic"}, "notes_on_the_results": {"notes": ["By Löwdin's projections, Al's p orbital along the axis of Vzz holds 0.90 electrons, and the two across it 0.92 each on average. These counts move charge from anions to cations, so they compare only between sites with like neighbours, and to about 0.03 electron. In our tests an imbalance of under 0.2 electron followed the gradient poorly.", "At W1, W2, Mn, Fe and Ga, a coarser mesh of k-points may change the gradient by up to a quarter, or by 0.04 × 10²¹ V/m² where it is small."]}, "run_times": {"this_property": ["r²SCAN single point with electric field gradients, 2 runs (8 atoms, spin-polarised): 1.9 min (1,694 k-points) and 2.9 min (3,600 k-points) on 16 vCPUs (AMD EPYC).", "r²SCAN single point (8 atoms, 810 k-points, spin-polarised): 67 s on 16 vCPUs (AMD EPYC).", "Together these used 93 vCPU-minutes."]}}